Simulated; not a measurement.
{"formula": "LiPdPaTe3", "space_group": "P2_1/m", "property": "spin–orbit splittings at the band edges", "method": {"name": "r²SCAN with spin–orbit coupling", "program": "dft", "known_error": "In our tests on 11 semiconductors with no atom heavier than tellurium, r²SCAN's split-off energies were typically 5% under the measured ones (in Carrier and Wei, arXiv:cond-mat/0403409), while its gaps are usually too narrow, and its spin splittings have had only one test against measurement (Sakano et al., arXiv:1205.3005)."}, "notes": ["The bands, and so the gap, were made self-consistent with spin–orbit coupling, with no atom moved.", "The crystal has an inversion, which with time reversal keeps every level twofold, so no band's spins are split.", "Coordinates of k are in the reciprocal axes of the conventional cell.", "The remaining notes are on the crystal's structure and ground state.", "Few compounds of Pa have been made, so a missing competing phase is likelier than usual.", "Without spin–orbit coupling, a narrow gap in r²SCAN+rVV10 of a compound of Sb, Te, Hg or Tl can be too wide as well as too narrow."], "structure": {"cell": {"a": 7.918, "b": 4.059, "c": 9.684, "beta": 97.17}, "sites": [["Li", "2e", 0.1502, 0.25, 0.1633], ["Pd", "2e", 0.5714, 0.25, 0.5829], ["Pa", "2e", 0.6698, 0.25, 0.2831], ["Te", "2e", 0.1063, 0.25, 0.8493], ["Te", "2e", 0.2132, 0.25, 0.4781], ["Te", "2e", 0.5863, 0.25, 0.8595]], "relaxed_in": "r²SCAN+rVV10", "starting_structure": "a calculated one from the Alexandria database"}, "values": {"r²SCAN_gap_without_the_coupling_eV": 0.48, "r²SCAN_gap_with_the_coupling_eV": 0.37, "valence_top_at": "Γ", "conduction_bottom_at": "near k = (0, 0.37, 0.33)", "valence_spin_splitting_meV": 0, "valence_spin_splitting_coefficient_α_eV_Å": 0, "conduction_spin_splitting_meV": 0, "conduction_spin_splitting_coefficient_α_eV_Å": 0}, "ground_state": {"method": "r²SCAN+rVV10", "program": "dft", "energy_above_hull_meV_per_atom": 6, "magnetic_order": "none"}, "notes_on_the_results": {"notes": ["Without the coupling, neither edge is a threefold level that lies clear of the other bands, so no split-off energy is given."]}, "run_times": {"this_property": ["r²SCAN single point, 2 runs (12 atoms): 18 s (36 k-points) and 41 s (140 k-points) on 4 vCPUs (Intel Xeon).", "r²SCAN single point with band energies (12 atoms, 84 k-points, bands at 133 k-points): 15 s on 16 vCPUs (Intel Xeon).", "r²SCAN single point with band energies (12 atoms, 84 k-points, bands at 28 k-points): 40 s on 4 vCPUs (Intel Xeon).", "r²SCAN+SOC single point with band energies (12 atoms, 60 k-points, with a search for the band edges over many further k-points): 25 s on 16 vCPUs (Intel Xeon).", "Together these used 17 vCPU-minutes."]}}